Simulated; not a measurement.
{"series": "Knocking Al, kicked with one shared ligand, off bare Al(111), along the normal, after a modification (3 in the cell, or 3.6 per nm²)", "what_changes": "the modifier, and with it the site", "about": "These values are gathered from the members' own records, and the series may have further members that aren't given here. A pair of members is compared in the methods that have both. The methods disagree on it if two put it in opposite orders, each by more than any stated margin, and it's otherwise too close to tell if one is within that margin. Signs are counted likewise. A percentage is null where the mean size is within the margin. Agreement between methods doesn't show that they're right.", "quantities": [{"quantity": "the least kick that takes it off, in eV", "methods_and_checks": ["Molecular dynamics in r²SCAN in VASP, on few k-points, with each threshold found to within 3%. Where surfaces are compared, each has one site, chosen for its few bonds to the host, and beside a foreign atom if any is. It needn't be the easiest site. A group's atoms all get the same velocity, and the threshold for a recoil of just one of them could be quite different. A sample was searched again in other functionals. Three thresholds in r²SCAN were checked against electron-beam damage. A threshold's largest part is the energy to free an atom, which was checked by 24 elements' cohesive energies, without zero-point or spin–orbit terms. In r²SCAN those are a mean of 0.36 eV (6%) off, and the differences between elements 0.51 eV (25%), of which 94% have the right sign. The three thresholds meet the marks that were set beforehand, but those differences miss theirs, of 20%, so a comparison between elemental solids is rough."], "members": [{"member": "added Br: AlBr from atom 48, with 10 bonds to Al", "r²SCAN": 3.13}, {"member": "added Cl: AlCl from atom 51, with 9 bonds to Al", "r²SCAN": 3.8}, {"member": "added F: AlF from atom 54, with 9 bonds to Al", "note": "It probably has to squeeze past another atom.", "r²SCAN": 4.81}, {"member": "added O: AlO from atom 55, with 9 bonds to Al and O", "r²SCAN": 12.2}]}, {"quantity": "the frozen removal energy, in eV", "methods_and_checks": ["In VASP, on few k-points. The energy to take the kicked atoms far away with every atom frozen, theirs and the slab's, as single points on the r²SCAN structure. The slab and the free atoms are each neutral, and each the lowest that a few starting spins led to. The other methods start from r²SCAN's electronic states, and only rVV10 has long-range dispersion. Nothing relaxes, so it's more than a desorption energy. It can't be measured."], "members": [{"member": "added Br: AlBr from atom 48, with 10 bonds to Al", "r²SCAN": 2.72, "r²SCAN+rVV10": 3.02, "PBEsol": 2.92, "RPBE": 1.96}, {"member": "added Cl: AlCl from atom 51, with 9 bonds to Al", "r²SCAN": 3.6, "r²SCAN+rVV10": 3.87, "PBEsol": 3.7, "RPBE": 2.72}, {"member": "added F: AlF from atom 54, with 9 bonds to Al", "r²SCAN": 3.83, "r²SCAN+rVV10": 4.03, "PBEsol": 3.74, "RPBE": 2.82}, {"member": "added O: AlO from atom 55, with 9 bonds to Al and O", "r²SCAN": 7.9, "r²SCAN+rVV10": 8.12, "PBEsol": 7.75, "RPBE": 6.44}], "agreement": {"margin": 0.1, "all methods": {"on_each_member's_sign": {"agree": 4, "disagree": 0}, "on_each_pair's_order": {"agree": 5, "disagree": 0, "too_close_to_tell": 1}}, "r²SCAN+rVV10 against r²SCAN": {"on_each_member's_sign": {"agree": 4, "disagree": 0}, "on_each_pair's_order": {"agree": 6, "disagree": 0}, "mean_difference": 0.247, "mean_absolute_difference_as_percent_of_the_mean_size": 5.5, "mean_absolute_difference_in_changes_between_members_as_percent_of_their_mean_size": 2.2}, "PBEsol against r²SCAN": {"on_each_member's_sign": {"agree": 4, "disagree": 0}, "on_each_pair's_order": {"agree": 5, "disagree": 0, "too_close_to_tell": 1}, "mean_difference": 0.015, "mean_absolute_difference_as_percent_of_the_mean_size": 3.0, "mean_absolute_difference_in_changes_between_members_as_percent_of_their_mean_size": 7.9}, "RPBE against r²SCAN": {"on_each_member's_sign": {"agree": 4, "disagree": 0}, "on_each_pair's_order": {"agree": 5, "disagree": 0, "too_close_to_tell": 1}, "mean_difference": -1.03, "mean_absolute_difference_as_percent_of_the_mean_size": 22.8, "mean_absolute_difference_in_changes_between_members_as_percent_of_their_mean_size": 14.1}}}]}